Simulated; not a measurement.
{"formula": "Sr2ScGaS5", "space_group": "Cmc2_1", "property": "point defect", "of": {"defect": "Ga on Sc's site"}, "method": {"name": "HSE06 supercell at one k-point, with the atoms held where r²SCAN left them after a search in PBEsol, and corrected for its size", "program": "VASP 6.6.1, with our DFT code for the band gap and the permittivities, and pydefect 0.10.1 for the correction", "known_error": "This sort of defect wasn't checked systematically, but donors' levels deeper than 0.1 eV were 0.3 eV from measured ones on average, and anion vacancies' 0.5 eV; it binds localised holes less deeply than our study in r²SCAN, by up to 2 eV in the widest gaps."}, "notes": ["Charges from +2 to −2 were calculated, in a supercell of 54 atoms whose images lie 10.5 Å apart. There, at one mean-value k-point, away from Γ, VASP relaxed 20 defect structures with PBEsol, and then, with r²SCAN, the best at each charge that the defect held. A relaxation stops, often at its first step in the second functional, once it is predicted to gain under 4 meV more in the first or 8 meV in the second, and that gain is counted. One that runs out of steps may have up to 50 meV left. The size correction (after Kumagai and Oba) uses a static permittivity of 12.9 to 14.4 by axis.", "An electron that might trap itself beside it wasn't sought.", "The remaining notes are on the crystal's structure and ground state.", "The gap in r²SCAN is typically 20 to 30% too narrow, by our tests."], "caution": "Some of these results are doubtful; see the notes after them.", "structure": {"cell": {"a": 3.861, "b": 17.436, "c": 12.265}, "sites": [["Sr", "4a", 0, 0.1177, 0], ["Sr", "4a", 0, 0.1299, 0.3634], ["Sc", "4a", 0, 0.2101, 0.6566], ["Ga", "4a", 0, 0.4404, 0.2476], ["S", "4a", 0, 0.0502, 0.6421], ["S", "4a", 0, 0.2919, 0.0191], ["S", "4a", 0, 0.3131, 0.3046], ["S", "4a", 0, 0.3509, 0.678], ["S", "4a", 0, 0.4989, 0.9062]], "relaxed_in": "r²SCAN", "starting_structure": "a calculated one from the Alexandria database"}, "values": {"stable_charges": null, "transition_levels": null}, "ground_state": {"method": "r²SCAN", "program": "our DFT code", "energy_above_hull_meV_per_atom": 13, "magnetic_order": "none"}, "notes_on_the_results": {"notes": ["VASP then ran HSE06 on five of the defect's structures and on the perfect cell, with the atoms held. Those are the states that were stable in r²SCAN or might become so, and the hybrid hasn't tested any other charge. The valence-band top is the perfect cell's highest level, moved by r²SCAN's step from its k-point to the true top, and the gap of 2.9 eV is HSE06's by our DFT code.", "Its levels in HSE06 aren't settled, since the study in r²SCAN, with self-interaction taken out, traps a hole on it, and the hybrid binds it less than that study does, and by under 0.6 eV if at all, on a structure from that study.", "Counting from the valence-band top, the study from r²SCAN's energies, in the same gap, has (+2/+1) unsettled at 0.20 eV; (+1/0) at 0.46 eV; (0/−1) at 2.56 eV; (−1/−2) at 2.80 eV. That study's energy at a charge of +1 isn't plain r²SCAN's, whose self-interaction tends to spread a carrier. The trapped hole's energy is taken from its orbital, as calculated in the same structure without that carrier.", "These further numbers aren't settled. By HSE06's own states, at +2, +1, 0, −1 and −2, the metastable (+1/0) lies 0.29 eV above the valence-band top, (+2/0) lies 0.44 eV above the valence-band top, (0/−1) lies 0.28 eV below the conduction-band bottom and (−1/−2) lies 0.13 eV below the conduction-band bottom."]}, "run_times": {"this_property": ["Our DFT code, r²SCAN single point (18 atoms, 24 k-points): 8 s on 4 vCPUs (AMD EPYC).", "Our DFT code, HSE06 single point (18 atoms, 24 k-points): 2.7 min on 16 vCPUs (Intel Xeon).", "Our DFT code, r²SCAN single point with band energies (18 atoms, 81 k-points, bands at 4 k-points): 87 s on 4 vCPUs (Intel Xeon).", "Our DFT code, r²SCAN DFPT Γ-point phonons, permittivity and Born charges with their ground state (18 atoms, 40 k-points, further k-points of its own for the field's response): 88 s on 16 vCPUs (AMD EPYC).", "pydefect, finite-size charge corrections, 35 runs: 2 to 4 s each on 4 vCPUs, summing to 93 s.", "Its runs, timed or not, include those on the perfect crystal, and the semilocal search for the defect's structures."]}}